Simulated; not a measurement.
{"formula": "K3Na3VI8", "space_group": "R-3m", "property": "Bader charges", "method": {"name": "r²SCAN+U+rVV10 (U = 1 eV on V), with Bader's analysis of the density", "program": "our DFT code", "known_error": "In our tests on over 100 crystals, our DFT code's and VASP's mean charges of an element differed by 0.01 e in the median, and by about 0.3 e at most, in perchlorates, where our DFT code's match a calculation with all the electrons."}, "notes": ["Sites are numbered by element in the order of the structure's list, and are given only where an element's atoms differ by 0.05 e or more.", "A Bader charge is not an oxidation state: in a salt it's usually smaller, and in an alloy it also counts how the atoms share the space.", "Our own script averages the atoms' charges, and gives any maximum of the density on a bond between two like atoms of a non-metal or metalloid to those atoms.", "The values leave out spin–orbit coupling.", "The remaining notes are on the crystal's structure and ground state.", "In our tests on five chlorides and bromides, the gap in r²SCAN with a U was up to 1.5 eV too narrow.", "r²SCAN+U+rVV10 can choose the wrong magnetic order, or give one to a crystal that really has none."], "caution": "The crystal's structure or ground state is in some doubt; see the notes after the results.", "structure": {"cell": {"a": 9.151, "c": 23.944}, "sites": [["K", "9d", 0.5, 0, 0.5], ["Na", "9e", 0.5, 0, 0], ["V", "3a", 0, 0, 0], ["I", "6c", 0, 0, 0.2585], ["I", "18h", 0.153, 0.847, 0.0688]], "relaxed_in": "r²SCAN+U+rVV10 (U = 1 eV on V)", "starting_structure": "a calculated one from the Alexandria database"}, "values": {"mean_charges_e": {"K": 0.82, "Na": 0.87, "V": 1.25, "I": -0.79}, "charges_of_unlike_sites_e": {"I1": -0.84, "I2": -0.77}, "mean_basin_volumes_Å3": {"K": 22.5, "Na": 10.3, "V": 14.2, "I": 54.6}}, "ground_state": {"method": "r²SCAN+U+rVV10", "program": "our DFT code", "energy_above_hull_meV_per_atom": 30, "magnetic_order": "ferromagnetic", "kind_of_order_is_decided_in_this_method": false}, "notes_on_the_results": {"notes": ["The basins leave out 5% of the cell, where the density is under 0.001 electrons per bohr³.", "The remaining notes are on the crystal's structure and ground state.", "The magnetic order is undecided, since the lowest states are too close to rank with confidence. The spins lie 9.2 Å or more apart and hardly couple, so they would be paramagnetic at all but the lowest temperatures.", "The gap depends on the order: in r²SCAN+U+rVV10 and on the same k-points, another state, with opposed spins and no net moment, has a gap that is 0.08 eV wider."]}, "run_times": {"this_property": ["Our DFT code, r²SCAN+U+rVV10 single point with Bader charges (15 atoms, 4×4×4 k-mesh, spin-polarised): 47 s on 16 vCPUs (Intel Xeon)."]}}